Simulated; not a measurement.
{"material": "amorphous Zn₀.₈Al₀.₂O₁.₁ on GaN", "family": "amorphous insulators on GaN and silicon carbide", "design": {"channel": "GaN", "host": "Zn", "guest": "Al", "share": 0.2, "nitrogen": 0}, "what": "band alignment of amorphous Zn₀.₈Al₀.₂O₁.₁ on GaN(0001)", "method": "The line-up is the mean of 10 stacks in r²SCAN, and the insulator's edges are the median of 6 vibrating cells in dielectric-dependent PBE0. All were quenched with the learned potential PET-MAD. The channel's edges are HSE06's, with spin–orbit coupling. The code is our DFT code, but for the channel's lattice and spin–orbit shift and the permittivity, which are VASP's. The interfaces are abrupt, with no interlayer. A stack has a gap if r²SCAN gives it over 0.3 eV at its one k-point. The others are averaged in, and the barriers are unsound if they are the majority. The optical permittivity is from r²SCAN in VASP.", "check_against_measurements": {"summary": "Barriers for holes were compared with 18 photoemission values from three groups, mostly of simple oxides on GaN. A change of insulator within one group's values was 0.63 eV off, against 1.03 eV for predicting no change, but among the metal oxides alone it was hardly better than predicting no change. Barriers for electrons failed the same check (1.6 eV off, no better than no change), and oxynitrides, the interface's own dipole and the other properties are unchecked.", "properties": {"barrier for holes": {"bar": "missed, with an error in a change of 0.63 eV, where 0.5 was allowed and predicting no change gives 1.03", "least_change_taken_as_resolved": "0.65 eV"}}, "failed": {"barrier for electrons": "an error in a change of 1.63 eV, against a bar of 0.50 and 1.60 for predicting no change"}}, "known_limit": "Against 12 measured cases on GaN and SiC, ten of this method's conduction edges were within about 0.8 eV, as often high as low. MgO's was about 3 eV too low, and that of an oxide of Al and Ti 1.5 eV too high. So a change in the barrier for electrons between insulators was no better than predicting none.", "caveats": ["By our own rule, a cell is partly crystallised if its cations' strongest Bragg peak is over half a perfect crystal's. Glassy ones have 0.15 to 0.4 of it, and some lie between.", "The hybrid's gaps of these glasses can miss those of real films by about 2 eV either way. Silica's is 9.9 eV against a measured 8.9 (Afanas'ev and Stesmans, 2000), and MgO's barriers on GaN are 2.3 eV for holes and 0.1 for electrons, against a measured 1.2 and 2.8 (Supardan and colleagues, 2019)."], "against_photoemission": "This very pair wasn't compared. In the check's ZnO on GaN, the barrier for holes is 0.71 eV below one group's measured value. This design may miss by another amount.", "percent_of_stacks_with_a_gap": 100.0, "channel_gap_ev": 3.154, "values": {"electron_barrier_ev": 0.036, "hole_barrier_ev": 0.732, "insulator_gap_ev": 3.922, "density_g_cm3": 4.559, "optical_permittivity": 3.52}, "standard_errors_of_sampling": {"electron_barrier_ev": 0.095, "hole_barrier_ev": 0.103, "insulator_gap_ev": 0.048, "density_g_cm3": 0.041, "optical_permittivity": 0.026}, "partly_crystallised_but_counted_with_the_rest": {"stacks": "0 of 10", "cells_of_the_glass": "0 of 6"}, "definitions": "The barrier for holes is the channel's valence edge less the insulator's, and that for electrons is the insulator's conduction edge less the channel's. By our own rule, the glass's valence edge passes over one filled level for every 20 anions, which in oxides usually puts it 0.2 to 0.7 eV under the highest, and with nitrogen can put it further. Its conduction edge passes over up to as many empty levels that are spread over fewer than ten atoms.", "run_times": ["r²SCAN and HSE06 on the channel's crystal in our DFT code (4 atoms): 11 s on 16 vCPUs (Intel Xeon).", "melt, quench and vibrations of the glass with PET-MAD, 6 runs (147 atoms): 2,968 to 3,508 s each on 4 vCPUs (AMD EPYC, Intel Xeon).", "r²SCAN relaxation of the glass in our DFT code, 6 runs (147 atoms): 330 to 1,006 s each on 16 vCPUs (Intel Xeon).", "levels of the glass in our DFT code, once with HSE06 and twice with dielectric-dependent PBE0, 6 runs (147 atoms): 983 to 1,627 s each on 16 vCPUs (Intel Xeon).", "melt and quench of the insulator on the channel with PET-MAD, 10 runs (324 atoms): 798 to 3,679 s each on 16 vCPUs (AMD EPYC, Intel Xeon).", "r²SCAN relaxation of the stack in our DFT code, 10 runs (414 atoms): 394 to 1,467 s each on 16 vCPUs (Intel Xeon)."]}